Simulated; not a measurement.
{"formula": "Na2AgNiBr6", "space_group": "P1", "property": "refractive index and optical absorption", "method": {"name": "r²SCAN+U+rVV10 by independent particles, moved to HSE06's gap, without excitons, local fields, phonons or spin–orbit coupling", "program": "dft", "known_error": "We have no test on magnets, and in our tests on 54 other crystals with direct gaps over 1.2 eV, it missed the refractive index measured below the gap by 3% on average."}, "notes": ["HSE06 can hold up moments and open a false gap in a compound that is really a metal, as many with one d electron or a mixed valence are.", "The onsets share the error of HSE06's gap. In our tests on 44 magnetic insulators of 3d metals, HSE06 missed the measured gap, mostly an edge of absorption, by 0.7 eV on average, and was usually too wide.", "The remaining notes are on the crystal's structure and ground state.", "In our tests on five chlorides and bromides, the gap in r²SCAN with a U was up to 1.5 eV too narrow.", "r²SCAN+U+rVV10 can choose the wrong magnetic order, or give one to a crystal that really has none."], "caution": "Some of these results are doubtful; see the notes after them.", "values": {"refractive_index_at_long_wavelengths": 2.67, "electronic_permittivity": 7.11, "refractive_index_at_589_nm": 1.51, "refractive_index_at_589_nm_by_polarisation": {"at 25° from a": 1.23, "at 7° from c": 1.73, "at 61° from b": 1.88}, "birefringence_at_long_wavelengths": 0.864, "birefringence_at_589_nm": 0.649, "abbe_number": null, "onset_of_direct_absorption_at_1_per_μm_eV": 0.86, "onset_above_band_gap_eV": 0.05, "onset_of_direct_absorption_at_10_per_μm_eV": 1.07, "direct_absorption_at_589_nm_per_μm": 21, "efficiency_of_an_ideal_solar_cell_0.5_μm_thick_by_direct_absorption_percent": 25.5}, "structure": {"cell": {"a": 6.886, "b": 7.003, "c": 7.169, "alpha": 61.77, "beta": 89.78, "gamma": 62.52}, "sites": [["Na", "1a", 0, 0, 0], ["Na", "1a", 0.4872, 0.0208, 0.4845], ["Ag", "1a", 0.2886, 0.4259, 0.8907], ["Ni", "1a", 0.795, 0.4161, 0.3974], ["Br", "1a", 0.0447, 0.2936, 0.1564], ["Br", "1a", 0.1578, 0.293, 0.6515], ["Br", "1a", 0.432, 0.5274, 0.155], ["Br", "1a", 0.565, 0.5178, 0.6584], ["Br", "1a", 0.68, 0.8673, 0.1754], ["Br", "1a", 0.9078, 0.9615, 0.6245]], "relaxed_in": "r²SCAN+U+rVV10 (U = 2.4 eV on Ni)", "starting_structure": "a calculated one from the Alexandria database"}, "ground_state": {"method": "r²SCAN+U+rVV10", "program": "dft", "energy_above_hull_meV_per_atom": 71, "magnetic_order": "antiferromagnetic"}, "notes_on_the_results": {"notes": ["Every transition is moved up by 0.49 eV, which makes the least direct gap 0.85 eV, as in HSE06. The band gap in HSE06 is 0.82 eV, and without phonons nothing is absorbed between the two.", "The transition across r²SCAN+U+rVV10's least direct gap is weak: its Kane energy 2|p|²/m is 0.27 eV, as a mean over polarisations. That is summed over the 2 transitions within about 0.03 eV of the lowest. No transition at that point up to 3.0 eV higher has a mean Kane energy of 1 eV.", "Some polarisation reaches 1 per μm at 0.85 eV, and at 1.00 eV all of them do, a spread of 0.14 eV. The first polarisation lies at 34° from a and the last at 40° from b, 87° apart.", "Up to 8 eV, the mean ε₂, smoothed by 0.1 eV, has peaks of 7.1 at 1.6 eV and 3.0 at 3.0 eV.", "Light of 589 nm lies above the direct gap, so the index there is the real part of a complex one, which we haven't tested and which can change fast with the wavelength. The mean index doesn't rise from 656 nm to 486, where it is 1.75 and 1.71, so it has no Abbe number.", "Sunlight (AM1.5G) offers 53.5 mA/cm² above the band gap of 0.82 eV, of which a film 500 nm thick on a mirror, with no reflection at its front, absorbs 52.2. With only the radiative loss of a perfect absorber with that gap, a film's efficiency would be 25.5%. That is as uncertain as the absorption near the edge.", "The shift exceeds the gap that it corrects, so the strength of the absorption near the edge is uncertain. Where that absorption is strong, the index is uncertain too, even at long wavelengths. In a magnet one shift for all transitions is crude, and those within an ion's own shell, which colour many such crystals, are missing.", "The remaining notes are on the crystal's structure and ground state.", "The crystal's relaxation began in space group R3 with 10 atoms in the primitive cell, and didn't keep that symmetry.", "Against the structure on which the magnetic orders were first compared, the lowest one's relaxation strains the crystal by up to 5.0% and shifts atoms by up to 0.14 Å."]}, "run_times": {"this_property": ["HSE06 single point with band energies, 3 runs (20 atoms, 18 k-points, bands at 7 k-points, spin-polarised): 84 s to 1.8 min each on 32 vCPUs (Intel Xeon), summing to 4.7 min.", "PBEsol+U single point, 2 runs (20 atoms, 6 k-points, spin-polarised): 23 to 24 s each on 4 vCPUs (Intel Xeon).", "PBEsol+U search for the lowest filling of the orbitals (20 atoms, 6 k-points, spin-polarised, light settings): 31 s on 4 vCPUs (Intel Xeon).", "r²SCAN+U+rVV10 single point with independent-particle optics (20 atoms, 90 k-points, 45-point k-mesh for the optics, 201 bands, k·p interpolation between the k-points, spin-polarised): 3.8 min on 16 vCPUs (Intel Xeon).", "r²SCAN+U+rVV10 single point with independent-particle optics (20 atoms, 90 k-points, 1 k-point for the optics, 36 empty bands, spin-polarised): 3.1 min on 16 vCPUs (Intel Xeon).", "Together these used 4.4 vCPU-hours."]}}